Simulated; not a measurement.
{"formula": "Ga7BN8", "space_group": "Cm", "property": "point defect", "of": {"defect": "Tm on Ga's site", "site": ["Ga", "4b", 0.3446, 0.2446, 0.1737]}, "method": {"name": "HSE06 supercell at one k-point, with the atoms relaxed from where r²SCAN left them after a search in PBEsol, and corrected for its size, with r²SCAN's changes of energy in a larger supercell of 128 atoms, with the 4f electrons of Tm held in the core, as many as Tm³⁺ has", "program": "VASP 6.6.1, with our DFT code for the band gap and the permittivities, and pydefect 0.10.1 for the correction", "known_error": "This sort of defect wasn't checked systematically, but donors' levels deeper than 0.1 eV were 0.3 eV from measured ones on average, and anion vacancies' 0.5 eV; any level at which the 4f shell of Tm gains or loses an electron is missing, and so is any charge that needs one; those tests had no larger supercell and no relaxation in the hybrid."}, "notes": ["The remaining notes are on the crystal's structure and ground state.", "The gap in r²SCAN is typically 20 to 30% too narrow, by our tests."], "caution": "Some of these results are doubtful; see the notes after them.", "values": {"host_band_gap_eV": 3.43, "stable_charges": [2, 0], "further_charges_may_be_stable": true, "transition_levels": [{"charges": "+2/0", "above_valence_band_eV": 0.38, "below_conduction_band_eV": 3.05}]}, "structure": {"cell": {"a": 10.127, "b": 6.215, "c": 7.377, "beta": 133.1}, "sites": [["Ga", "2a", 0, 0, 0], ["Ga", "2a", 0.0972, 0, 0.6761], ["Ga", "2a", 0.5184, 0, 0.0025], ["Ga", "4b", 0.2661, 0.2506, 0.5136], ["Ga", "4b", 0.3446, 0.2446, 0.1737], ["B", "2a", 0.5934, 0, 0.6744], ["N", "2a", 0.3287, 0, 0.0038], ["N", "2a", 0.4301, 0, 0.6711], ["N", "2a", 0.792, 0, 0.9683], ["N", "2a", 0.9101, 0, 0.6752], ["N", "4b", 0.0777, 0.2775, 0.5267], ["N", "4b", 0.1548, 0.2452, 0.1754]], "relaxed_in": "r²SCAN", "starting_structure": "an ordered model of a disordered alloy, made by putting other elements into a structure from the Materials Project or the Crystallography Open Database and relaxing it with the learned potential PET-OMat"}, "ground_state": {"method": "r²SCAN", "program": "our DFT code", "energy_above_hull_meV_per_atom": 136, "magnetic_order": "none"}, "notes_on_the_results": {"notes": ["Charges from +4 to −2 were calculated, in a supercell of 64 atoms whose images lie 9.6 Å apart. There, at one mean-value k-point, away from Γ, VASP relaxed 99 defect structures with PBEsol, and then, with r²SCAN, the best at each charge that the defect held. A relaxation stops, often at its first step in the second functional, once it is predicted to gain under 4 meV more in the first or 8 meV in the second, and that gain is counted. One that runs out of steps may have up to 50 meV left. The size correction (after Kumagai and Oba) uses a static permittivity of 10.2 to 10.7 by axis. Each of three sites of Ga had its own search through the charges. The numbers here are for the site Ga5, on which the defect costs least in r²SCAN, to within 0.1 eV, in mid-gap. Of the five sites that Ga has, only three were calculated.", "VASP then relaxed the perfect cell and eight of the defect's structures in HSE06, on the same lattice. The perfect cell's atoms moved by up to 0.01 Å, which gained 0.00 eV, and the defect's structures were given the same moves beforehand. The valence-band top is the perfect cell's highest level, moved by r²SCAN's step from its k-point to the true top. The gap of 3.43 eV is HSE06's by our DFT code on r²SCAN's structure, plus the 0.03 eV by which relaxing widened it at the cell's k-point.", "A charge of +3 isn't counted, since in r²SCAN the last carrier at +3 lies on the host, and is repelled by the defect.", "With r²SCAN, VASP also relaxed the states that are stable or nearly so in a larger supercell, of 128 atoms whose images lie 11.9 Å apart, and corrected them likewise. That changed their energies by +0.25 eV at +3, +0.22 eV at +2, +0.01 eV at +1, +0.05 eV at 0 and +0.16 eV at −1. HSE06 wasn't run in that cell, and its energies at those charges are given the same changes.", "As the Fermi level rises through the gap, the defect's charge seems to go from +3 to +2, then 0. (+3/+2) isn't settled, and came out 0.20 eV above the valence-band top and 3.23 eV below the conduction-band bottom. (+2/0) lies 0.38 eV above the valence-band top and 3.05 eV below the conduction-band bottom. It takes more than one electron at once (negative U), and there the charge +1 lies 0.40 eV higher. No negative state was found to be stable in the gap (though the crossing (0/−1) lies only 0.35 eV inside the conduction band).", "Counting from the valence-band top, the study from r²SCAN's energies, in HSE06's gap of 3.40 eV on r²SCAN's structure, has (+3/+2) at 0.19 eV; (+2/0) at 0.26 eV. Not all of that study's levels are settled.", "At a charge of 0, it has 4 N at 2.10 to 2.18 Å, where Ga had 4 N at 1.90 to 2.00 Å. At a charge of +2, it has 4 N at 2.12 to 2.21 Å, where Ga had 4 N at 1.90 to 2.00 Å, and lies 0.8 Å off the site, and 2 N atoms have moved 1.2 to 1.3 Å off their sites. At a charge of +3, with one unpaired electron and 72% of the atoms' spin on two N, it has 6 N at 2.12 to 2.58 Å, where Ga had 4 N at 1.90 to 2.00 Å, and lies 1.0 Å off the site, and 2 N atoms have moved 1.3 Å off their sites.", "The defect's own relaxation in HSE06 gained 0.03 eV at +4, 0.01 eV at +3, 0.02 eV at +2, 0.03 eV at +1, 0.02 eV at 0, 0.02 eV at −1 and 0.03 eV at −2.", "The following capture's numbers are only for information, and aren't settled, since one of its two states isn't counted as stable. At a charge of +2 the defect can capture an electron from the conduction-band bottom, which frees 2.64 eV. Its luminescence isn't settled, since with the atoms held the charge of +1 didn't stay on the defect, so these numbers are only for information. The atoms then rearrange, by 14.4 amu^½ Å in mass-weighted distance, and give 2.58 eV to phonons, so the emission peaks at 0.06 eV. Of that relaxation, 0.11 eV is the correction for the cell's size, mostly for the ions' polarisation beyond it. The motion and its forces are only those within the cell. An atom moves by 1.5 Å or more, so that distance is too long if a like site lies nearer. By the forces that set off that motion, the phonons' mean energy is 24 meV, and so the Huang–Rhys factor is 108. That makes the band 0.58 eV wide at half its height in the cold, and 0.89 eV at 300 K. The two states' parabolas cross 0.00 eV up, which is the classical barrier to capture without light. Any error in HSE06's gap passes into these energies. This capture is at the level (+2/+1), 0.78 eV above the valence-band top and 2.64 eV below the conduction-band bottom. That isn't among the levels above, since the state at a charge of +1 misses being stable by 0.40 eV where it comes nearest. In that state, with one unpaired electron and 47% of the atoms' spin on one N, it has 4 N at 2.10 to 2.22 Å, where Ga had 4 N at 1.90 to 2.00 Å.", "The 4f electrons of Tm are held in the core, so any band edge, level or trapping that they would bring is left out. That near the valence-band top, and at so high a charge, (+3/+2) may not lie in the gap at all, given the error of the correction for the cell's size.", "The levels on the other sites are only for information, and are from r²SCAN's energies in the first supercell, counted from HSE06's valence-band top. On Ga3 it costs 0.14 eV more in mid-gap, and has (+1/0) at 0.34 eV. On Ga4 it costs 0.04 eV more in mid-gap, and has (+1/0) at 0.57 eV.", "An electron that might trap itself beside it wasn't sought. This Tm has no valence electron left to give once the defect's charge is 0, so at +2 the further holes are on the host's atoms, some of which may have formed a new bond. Only the nearest neighbours are listed, so longer bonds may be left out. An element's sites are numbered in the order in which the structure lists them.", "HSE06 often makes so wide a gap too narrow, by a few tenths of an eV or, in the widest, by over 2 eV, so levels may lie further from one edge or both than is given, and one just inside the true gap may be missed."]}, "run_times": {"this_property": ["Our DFT code, r²SCAN single point (16 atoms, 63 k-points): 9 s on 4 vCPUs (AMD EPYC 9R45).", "Our DFT code, HSE06 single point with band energies (16 atoms, 63 k-points, bands at 2 k-points): 90 s on 16 vCPUs (AMD EPYC).", "Our DFT code, r²SCAN single point with band energies (16 atoms, 108 k-points, bands at 4 k-points): 35 s on 4 vCPUs (Intel Xeon).", "Our DFT code, r²SCAN DFPT Γ-point phonons, permittivity and Born charges with their ground state (16 atoms, 100 k-points, further k-points of its own for the field's response): 64 s on 16 vCPUs (AMD EPYC).", "pydefect, finite-size charge corrections, 133 runs: 2 to 8 s each on 4 vCPUs, summing to 4.9 min.", "Its runs, timed or not, include those on the perfect crystal, and the semilocal search for the defect's structures."]}}